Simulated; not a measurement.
{"formula": "TiPtGe", "space_group": "F-43m", "property": "electronic permittivity and Born charges", "method": {"name": "HSE06 perturbation theory, with the ions held, on the structure from r²SCAN", "program": "dft", "known_error": "In our tests of HSE06 on 19 crystals without moments, the electronic permittivity was typically 2% from the measured one, and at worst 35% too low."}, "notes": ["The indices and the reflectance, at normal incidence, hold well below the gap and above the vibrations, and the polarisability is by Clausius and Mossotti's relation.", "The structure's stability wasn't tested in HSE06.", "The values leave out spin–orbit coupling.", "The remaining notes are on the crystal's structure and ground state.", "In an intermetallic compound, boride, carbide or silicide of a transition metal, the gap in r²SCAN can be too wide as well as too narrow.", "With spin–orbit coupling a gap in r²SCAN is usually too narrow, so it needn't be nearer the real one than the gap without."], "caution": "Some of these results are doubtful; see the notes after them.", "structure": {"cell": {"a": 5.947}, "sites": [["Ti", "4a", 0, 0, 0], ["Pt", "4c", 0.25, 0.25, 0.25], ["Ge", "4b", 0.5, 0.5, 0.5]], "relaxed_in": "r²SCAN", "starting_structure": "a calculated one from the Materials Project"}, "values": {"electronic_permittivity": 16.0, "refractive_index": 4.0, "principal_refractive_indices": [4.0, 4.0, 4.0], "birefringence": 0.0, "reflectance_below_the_gap": 0.36, "electronic_polarisability_Å3_per_formula_unit": 10.5, "electronic_permittivity_tensor": [[16.0, 0, 0], [0, 16.0, 0], [0, 0, 16.0]], "born_charges_e": [{"site": "Ti", "mean": 2.92}, {"site": "Pt", "mean": -4.43}, {"site": "Ge", "mean": 1.51}]}, "ground_state": {"method": "r²SCAN", "program": "dft", "energy_above_hull_meV_per_atom": 0, "magnetic_order": "none"}, "notes_on_the_results": {"notes": ["Where the gap without exact exchange is narrow or closed, as it is here, HSE06's electronic permittivity can be far off."]}, "run_times": {"this_property": ["HSE06 single point (3 atoms, 5×5×5 k-mesh): 6 s on 16 vCPUs (Intel Xeon).", "HSE06 DFPT permittivity and Born charges with their ground state (3 atoms, 5×5×5 k-mesh, 6×6×6 k-mesh for the field's response in a reduced basis, 3×3×3 k-mesh for the exact exchange in that response): 83 s on 16 vCPUs (Intel Xeon).", "Together these used 24 vCPU-minutes."]}}